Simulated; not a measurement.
{"material": "amorphous Mg₀.₈Ta₀.₂O₁.₃ on Si", "family": "amorphous insulators on silicon, germanium and other cubic channels", "design": {"channel": "Si", "host": "Mg", "guest": "Ta", "share": 0.2, "nitrogen": 0}, "what": "one cell of amorphous Mg₀.₈Ta₀.₂O₁.₃", "formula": "Mg40Ta10O65", "method": "Quenched from the melt with the learned potential PET-MAD, which also gave the vibrations, and relaxed with its cell in r²SCAN (our DFT code). The gap with vibrations is from one snapshot, so its difference from the gap at rest is noisy. A gap is at Γ. It passes over one filled level for every 20 anions, and up to as many empty ones that are spread over fewer than ten atoms. The optical permittivity is from r²SCAN in VASP.", "check_against_measurements": {"summary": "This method failed its check, against internal photoemission from one group on 12 channels and photoemission from seven groups on silicon. Between channels, a change in the insulator's conduction edge over the channel's valence edge was 0.68 eV off (root mean square), where 0.5 was allowed and predicting no change gives 0.70. A change of insulator was 0.69 eV off for electrons, against 0.64, and 0.87 for holes, against 0.92. Without silica, both were about twice as far off as predicting no change. Against internal photoemission, the conduction edges of insulators other than silica lay 0.5 eV too low on silicon, on average, and 0.5 eV too high on germanium. Barriers for holes were 0.7 eV too high on average, and Al₂O₃'s and HfO₂'s on silicon 0.9 to 2.3 eV too high. Nine of the alloy channels weren't compared, SiGe among them. The channel's gap, which the barrier for electrons subtracts, is unchecked, as are the density, the permittivity and the bonds.", "properties": {}}, "caveats": ["By our own rule, a cell is partly crystallised if its cations' strongest Bragg peak is over half a perfect crystal's. Glassy ones have 0.15 to 0.4 of it, and some lie between.", "The hybrid's gaps of these glasses can miss those of real films by about 2 eV either way. Silica's is 9.9 eV against a measured 8.9 (Afanas'ev and Stesmans, 2000)."], "quench_ps": 13.8, "partly_crystallised": false, "density_g_cm3": 4.523, "optical_permittivity_zz": 3.16, "gap_ev": {"r2scan": 4.032, "hse06": 5.042, "dielectric_dependent_pbe0": 6.408, "dielectric_dependent_pbe0_with_vibrations": 6.109}, "cations": {"Mg": {"anions_around": 4.7, "median_bond_angstrom": 2.032}, "Ta": {"anions_around": 5.3, "median_bond_angstrom": 1.943}}, "largest_force_left_ev_angstrom": 0.037, "structure_from_learned_potential": {"lattice_angstrom": [[11.193, 0.0, 0.0], [0.0, 11.193, 0.0], [0.0, 0.0, 11.193]], "sites_fractional": [["Mg", 0.8637, 0.2407, 0.2735], ["Mg", 0.5026, 0.8884, 0.0887], ["Mg", 0.0473, 0.9937, 0.163], ["Mg", 0.803, 0.3318, 0.5784], ["Mg", 0.2211, 0.8382, 0.9854], ["O", 0.1318, 0.7111, 0.3675], ["O", 0.6406, 0.9931, 0.111], ["O", 0.7062, 0.9892, 0.6863], ["Mg", 0.1626, 0.9916, 0.4285], ["Ta", 0.2554, 0.7439, 0.234], ["O", 0.8298, 0.1239, 0.5432], ["O", 0.0046, 0.1572, 0.3962], ["Mg", 0.9371, 0.4649, 0.3019], ["O", 0.4548, 0.1218, 0.6876], ["O", 0.8316, 0.8348, 0.1841], ["O", 0.1834, 0.3882, 0.7641], ["O", 0.6276, 0.5969, 0.4551], ["O", 0.5973, 0.6176, 0.8106], ["O", 0.7838, 0.8805, 0.4234], ["Mg", 0.9471, 0.7732, 0.9069], ["O", 0.8165, 0.9019, 0.908], ["Mg", 0.6137, 0.1498, 0.1699], ["Mg", 0.1124, 0.9639, 0.7586], ["Mg", 0.2904, 0.1271, 0.6082], ["Ta", 0.8737, 0.0274, 0.4096], ["Ta", 0.8097, 0.0332, 0.8044], ["Mg", 0.129, 0.2436, 0.2943], ["O", 0.3872, 0.6351, 0.295], ["O", 0.7386, 0.4792, 0.6592], ["Mg", 0.0382, 0.5982, 0.0778], ["O", 0.2571, 0.1109, 0.8275], ["Mg", 0.091, 0.3316, 0.0539], ["Mg", 0.403, 0.99, 0.8162], ["O", 0.0863, 0.4558, 0.3982], ["O", 0.1775, 0.1138, 0.1666], ["O", 0.3141, 0.0954, 0.4344], ["O", 0.8096, 0.3741, 0.3935], ["Mg", 0.4146, 0.7403, 0.7746], ["O", 0.2552, 0.271, 0.0056], ["Mg", 0.4821, 0.5016, 0.8804], ["O", 0.6712, 0.4194, 0.9415], ["Mg", 0.9757, 0.773, 0.2734], ["O", 0.5181, 0.8623, 0.2779], ["Mg", 0.9202, 0.6795, 0.6704], ["Mg", 0.4364, 0.6368, 0.4618], ["O", 0.9619, 0.0702, 0.7576], ["O", 0.1153, 0.9833, 0.9721], ["O", 0.7351, 0.7274, 0.6392], ["O", 0.3707, 0.9937, 0.0096], ["Mg", 0.2976, 0.2805, 0.83], ["Mg", 0.6887, 0.9064, 0.2634], ["O", 0.7606, 0.0903, 0.3077], ["O", 0.9609, 0.3197, 0.6651], ["O", 0.924, 0.6116, 0.2083], ["O", 0.659, 0.2528, 0.6921], ["O", 0.012, 0.8074, 0.7485], ["Mg", 0.7654, 0.5358, 0.8522], ["Ta", 0.2377, 0.0936, 0.0061], ["O", 0.4852, 0.4752, 0.6237], ["O", 0.0991, 0.4769, 0.9673], ["O", 0.9287, 0.5411, 0.7868], ["O", 0.9757, 0.2914, 0.9214], ["O", 0.5311, 0.8651, 0.8159], ["O", 0.1107, 0.7072, 0.9535], ["O", 0.122, 0.5981, 0.6537], ["Ta", 0.4921, 0.2926, 0.6436], ["Ta", 0.4386, 0.978, 0.3745], ["O", 0.7482, 0.1499, 0.9067], ["Mg", 0.8029, 0.9659, 0.0721], ["Mg", 0.4971, 0.6381, 0.1519], ["Mg", 0.6132, 0.2606, 0.8748], ["O", 0.2795, 0.5549, 0.4891], ["O", 0.3234, 0.3006, 0.6074], ["O", 0.8138, 0.6694, 0.9532], ["Ta", 0.6182, 0.3976, 0.1053], ["O", 0.4492, 0.4886, 0.0561], ["O", 0.5509, 0.2571, 0.4867], ["Mg", 0.6523, 0.4452, 0.36], ["Mg", 0.7687, 0.6768, 0.1232], ["Mg", 0.596, 0.8609, 0.6443], ["Mg", 0.6424, 0.1085, 0.5724], ["O", 0.1381, 0.0418, 0.5971], ["O", 0.4841, 0.1053, 0.2777], ["O", 0.5329, 0.3554, 0.2562], ["Ta", 0.1025, 0.5951, 0.486], ["O", 0.935, 0.6484, 0.4941], ["O", 0.1242, 0.829, 0.1627], ["O", 0.7451, 0.2877, 0.1437], ["O", 0.4615, 0.3385, 0.8177], ["O", 0.9133, 0.0898, 0.1163], ["O", 0.198, 0.5869, 0.1683], ["O", 0.0119, 0.9369, 0.3453], ["Mg", 0.859, 0.2213, 0.0237], ["Mg", 0.4197, 0.2479, 0.3643], ["Mg", 0.29, 0.4861, 0.6582], ["Mg", 0.6606, 0.7684, 0.9045], ["O", 0.3499, 0.7646, 0.0913], ["O", 0.2866, 0.3265, 0.2738], ["O", 0.5285, 0.253, 0.046], ["O", 0.2924, 0.8771, 0.3513], ["O", 0.6626, 0.5402, 0.192], ["O", 0.0008, 0.3298, 0.2003], ["O", 0.3307, 0.5926, 0.8256], ["Mg", 0.1595, 0.7099, 0.7817], ["Mg", 0.2612, 0.4917, 0.3132], ["O", 0.4844, 0.7209, 0.6093], ["O", 0.541, 0.9704, 0.5059], ["Mg", 0.3799, 0.3281, 0.1222], ["Mg", 0.0032, 0.1593, 0.6036], ["Mg", 0.2484, 0.5715, 0.9853], ["Mg", 0.7723, 0.7124, 0.4663], ["Ta", 0.023, 0.4026, 0.8033], ["Ta", 0.6192, 0.5905, 0.6377], ["O", 0.2711, 0.8514, 0.8029], ["O", 0.6019, 0.744, 0.0653]]}, "structure_after_r2scan": {"lattice_angstrom": [[10.814, 0.105, -0.204], [0.105, 11.359, -0.044], [-0.204, -0.044, 11.428]], "sites_fractional": [["Mg", 0.8735, 0.2348, 0.2712], ["Mg", 0.5007, 0.884, 0.0931], ["Mg", 0.05, 0.9871, 0.182], ["Mg", 0.8235, 0.327, 0.551], ["Mg", 0.2413, 0.8365, 0.9692], ["O", 0.142, 0.7071, 0.3681], ["O", 0.6367, 0.9902, 0.1126], ["O", 0.7105, 0.9894, 0.6813], ["Mg", 0.1523, 0.0011, 0.4312], ["Ta", 0.2474, 0.7441, 0.2287], ["O", 0.8409, 0.1372, 0.5421], ["O", 0.0115, 0.1426, 0.3708], ["Mg", 0.9451, 0.4574, 0.2873], ["O", 0.4535, 0.1199, 0.6896], ["O", 0.8184, 0.829, 0.2032], ["O", 0.183, 0.4049, 0.7815], ["O", 0.6231, 0.6077, 0.4523], ["O", 0.6202, 0.6136, 0.8087], ["O", 0.7702, 0.896, 0.4361], ["Mg", 0.9629, 0.7853, 0.9072], ["O", 0.8101, 0.893, 0.9108], ["Mg", 0.6157, 0.1459, 0.1691], ["Mg", 0.1183, 0.9592, 0.7571], ["Mg", 0.2916, 0.1328, 0.5991], ["Ta", 0.8727, 0.031, 0.4153], ["Ta", 0.803, 0.0262, 0.8127], ["Mg", 0.1462, 0.2272, 0.2839], ["O", 0.3863, 0.6374, 0.2931], ["O", 0.7367, 0.4664, 0.6113], ["Mg", 0.0234, 0.6158, 0.07], ["O", 0.2473, 0.1083, 0.826], ["Mg", 0.0865, 0.3392, 0.0511], ["Mg", 0.4058, 0.9924, 0.8093], ["O", 0.0895, 0.4597, 0.3948], ["O", 0.1869, 0.0983, 0.1613], ["O", 0.3007, 0.1077, 0.4246], ["O", 0.8202, 0.3721, 0.3795], ["Mg", 0.42, 0.7419, 0.7661], ["O", 0.2442, 0.2625, 0.0014], ["Mg", 0.4904, 0.5045, 0.8821], ["O", 0.6698, 0.4237, 0.952], ["Mg", 0.9713, 0.7649, 0.2857], ["O", 0.5127, 0.8693, 0.2777], ["Mg", 0.9263, 0.6775, 0.6656], ["Mg", 0.4357, 0.6479, 0.4575], ["O", 0.9597, 0.0645, 0.7746], ["O", 0.1161, 0.9687, 0.9617], ["O", 0.7412, 0.7246, 0.6364], ["O", 0.3731, 0.9881, 0.9986], ["Mg", 0.2914, 0.2753, 0.8256], ["Mg", 0.684, 0.9189, 0.2716], ["O", 0.7617, 0.0929, 0.3045], ["O", 0.9679, 0.3198, 0.6683], ["O", 0.9255, 0.608, 0.2131], ["O", 0.6521, 0.2486, 0.7102], ["O", 0.0122, 0.8072, 0.7472], ["Mg", 0.7755, 0.5436, 0.887], ["Ta", 0.2313, 0.0852, 0.9994], ["O", 0.4857, 0.4777, 0.6381], ["O", 0.0831, 0.4835, 0.9702], ["O", 0.9123, 0.5397, 0.7801], ["O", 0.9656, 0.2946, 0.9195], ["O", 0.539, 0.8654, 0.8069], ["O", 0.1267, 0.7078, 0.9465], ["O", 0.1187, 0.5994, 0.65], ["Ta", 0.4922, 0.3039, 0.6529], ["Ta", 0.4277, 0.9847, 0.3686], ["O", 0.7389, 0.14, 0.9128], ["Mg", 0.8012, 0.9486, 0.0785], ["Mg", 0.4927, 0.6372, 0.1477], ["Mg", 0.6103, 0.2621, 0.8843], ["O", 0.2867, 0.5549, 0.4926], ["O", 0.313, 0.3024, 0.628], ["O", 0.85, 0.6698, 0.9787], ["Ta", 0.6203, 0.3944, 0.1133], ["O", 0.4388, 0.4893, 0.0541], ["O", 0.539, 0.2536, 0.5], ["Mg", 0.6641, 0.463, 0.359], ["Mg", 0.7682, 0.677, 0.1329], ["Mg", 0.5997, 0.8584, 0.6389], ["Mg", 0.6165, 0.1065, 0.5888], ["O", 0.1354, 0.0432, 0.5993], ["O", 0.4876, 0.1085, 0.2804], ["O", 0.5458, 0.3594, 0.2639], ["Ta", 0.1059, 0.5959, 0.482], ["O", 0.9364, 0.6619, 0.4862], ["O", 0.0997, 0.8177, 0.1633], ["O", 0.7522, 0.2823, 0.1396], ["O", 0.4566, 0.3415, 0.8255], ["O", 0.9157, 0.072, 0.1088], ["O", 0.1948, 0.5908, 0.163], ["O", 0.0051, 0.925, 0.3593], ["Mg", 0.8642, 0.2076, 0.0237], ["Mg", 0.4319, 0.2554, 0.3567], ["Mg", 0.2873, 0.4898, 0.6654], ["Mg", 0.662, 0.7721, 0.9033], ["O", 0.3499, 0.7713, 0.0971], ["O", 0.2912, 0.3307, 0.2651], ["O", 0.5248, 0.2564, 0.0531], ["O", 0.2792, 0.8884, 0.3401], ["O", 0.6619, 0.5419, 0.1912], ["O", 0.0089, 0.3188, 0.1954], ["O", 0.3361, 0.6011, 0.8245], ["Mg", 0.1664, 0.7077, 0.7781], ["Mg", 0.2606, 0.4946, 0.3079], ["O", 0.4872, 0.7177, 0.6089], ["O", 0.5219, 0.9683, 0.5077], ["Mg", 0.3701, 0.3306, 0.1116], ["Mg", 0.001, 0.1545, 0.6363], ["Mg", 0.2451, 0.5688, 0.98], ["Mg", 0.7668, 0.7258, 0.4645], ["Ta", 0.0158, 0.407, 0.8085], ["Ta", 0.6287, 0.588, 0.6345], ["O", 0.2761, 0.852, 0.7927], ["O", 0.5996, 0.7375, 0.0555]]}, "run_times": ["r²SCAN and HSE06 on the channel's crystal in our DFT code (8 atoms): 26 s on 16 vCPUs (Intel Xeon).", "melt, quench and vibrations of the glass with PET-MAD, 6 runs (115 atoms): 1,229 to 3,295 s each on 4 vCPUs (AMD EPYC, Intel Xeon).", "r²SCAN relaxation of the glass in our DFT code, 6 runs (115 atoms): 214 to 335 s each on 16 vCPUs (AMD EPYC, Intel Xeon).", "levels of the glass in our DFT code, once with HSE06 and twice with dielectric-dependent PBE0, 6 runs (115 atoms): 270 to 458 s each on 16 vCPUs (AMD EPYC, Intel Xeon).", "melt and quench of the insulator on the channel with PET-MAD, 10 runs (242 atoms): 735 to 1,507 s each on 16 vCPUs (AMD EPYC, Intel Xeon).", "r²SCAN relaxation of the stack in our DFT code, 10 runs (242 atoms): 134 to 417 s each on 16 vCPUs (AMD EPYC, Intel Xeon)."]}